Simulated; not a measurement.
{"formula": "Fr3AuI6", "space_group": "Immm", "property": "Mössbauer parameters", "of": {"nucleus": "197Au"}, "method": {"name": "r²SCAN+rVV10", "program": "dft", "known_error": "Those of linear gold(I) were 11 to 38% too small, and those of square-planar gold(III) up to 1.9 mm/s off, most of all where the measured one is near zero."}, "notes": ["Spin–orbit coupling is left out, which can move the gradients at and beside Au and I. In our tests it moved some heavy elements' by next to nothing, and Bi's in Bi₂Se₃ by over half.", "The remaining notes are on the crystal's structure and ground state.", "Nearly all the compounds of Fr from which the hull is built are copies of like elements' compounds, so a missing competing phase is likelier than usual.", "With spin–orbit coupling a gap in r²SCAN+rVV10 is usually too narrow, so it needn't be nearer the real one than the gap without."], "caution": "The crystal's structure or ground state is in some doubt; see the notes after the results.", "values": {"sites": {"Au": {"isomer_shift_mm_per_s": null, "quadrupole_splitting_mm_per_s": 1.53, "Vzz_1e21_V_per_m2": 14.4, "asymmetry": 0.01, "Vzz_axis": "along a"}}}, "structure": {"cell": {"a": 5.573, "b": 8.062, "c": 21.527}, "sites": [["Fr", "2a", 0, 0, 0], ["Fr", "4j", 0.5, 0, 0.3087], ["Au", "2c", 0.5, 0.5, 0], ["I", "4i", 0, 0, 0.187], ["I", "8l", 0, 0.2327, 0.4125]], "relaxed_in": "r²SCAN+rVV10", "starting_structure": "a guess, made by putting other elements into another crystal's structure, with its cell estimated from like compounds, by learned potentials and a fit to DFT's volumes"}, "ground_state": {"method": "r²SCAN+rVV10", "program": "dft", "energy_above_hull_meV_per_atom": 43, "magnetic_order": "none"}, "notes_on_the_results": {"notes": ["The parameters are for atoms at rest. Velocities are for the γ ray of 77.3 keV. The splitting has the sign of eQVzz, for the ground level's tabulated quadrupole moment Q of +547 mb (Stone, IAEA, INDC(NDS)-0833, 2021).", "At Au the isomer shift comes out as +0.88 mm/s.", "By Löwdin's projections in the DFT code, Au's d orbitals hold 9.53 electrons, and dxy + dx²−y² − (dxz + dyz)/2 − dz² is −0.36, with z along the axis of Vzz. These counts move charge from anions to cations, so they compare only between sites with like neighbours, and to about 0.03 electron. A positive imbalance makes Vzz more positive, but uneven p orbitals, which aren't counted, often outweigh it.", "The isomer shift is against a source in Pt, from the density at the nucleus by a straight line that is fitted to the measured shifts of 12 sites. It misses those by nearly a fifth of their range, so the shift isn't given as a value.", "The remaining notes are on the crystal's structure and ground state.", "The crystal's relaxation began in space group C2/m with 10 atoms in the primitive cell, and ended within 0.03 Å of the higher symmetry of space group Immm.", "In our tests on compounds of Rh, Ir, Pd, Pt or Au with oxygen or a halogen, so narrow a gap in r²SCAN+rVV10 was typically 45 to 65% narrower than HSE06's, which may itself be too wide."]}, "run_times": {"this_property": ["r²SCAN+rVV10 single point with electric field gradients (10 atoms, 96 k-points): 46 s on 4 vCPUs (Intel Xeon).", "r²SCAN+rVV10 single point (10 atoms, 96 k-points): 34 s on 16 vCPUs (Intel Xeon).", "Together these used 12 vCPU-minutes."]}}